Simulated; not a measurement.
{"formula": "SrZn2O3", "space_group": "Immm", "property": "orbital make-up of the electronic states", "method": {"name": "r²SCAN, with Löwdin's projections of the states", "program": "our DFT code", "known_error": "In our tests on 61 crystals, our DFT code and VASP agreed within 0.05 eV on a centre and 1 point on a share nine times in ten, but another choice of orbitals often changes a share by 10 to 60% of itself, and typically moves a centre by 0.1 eV, or by 0.3 for an early metal's d and 0.7 for a metal's p."}, "notes": ["Our DFT code projects the states on free atoms' orbitals, made orthogonal by Löwdin's method, and our own script averages over energy, so counts and shares are approximate.", "A shell's centre is the mean energy of the middle 80% of its filled states, over all its element's atoms, and its marks are the means around their 10% and 90% points. Its count includes its share of the bonds, so a formally empty shell has one too.", "What a shell has below the lowest energy that is counted, as in the 2s bands of N, O and F, is left out, so its count can be short.", "In our tests against measurement (in arXiv:1505.05245 and arXiv:2007.11150), r²SCAN put the d states of Zn and Cd 1.6 to 3.2 eV too high.", "Energies are from the valence-band top, and states are counted down to −12 eV, or −17 for Zn 3d. A shell may have gaps between its marks, so its centre is a mean and needn't be a level. Weight in a distant band can pull a mark far out, and the centre too.", "The shares of the highest filled and the lowest empty state are means over any states that are degenerate with them. Those within 0.3 eV can differ, since a flatter band nearby can outweigh that state.", "The empty d shell of Sr is projected on for the shares, and not for the counts.", "The d shell of Sr is wide enough to take in part of the neighbours' states, so its weight in the filled states can be too high.", "The remaining notes are on the crystal's structure and ground state.", "The gap of an oxide of Zn, Cd, In or tetravalent Sn in r²SCAN is often half the real one."], "caution": "Some of these results are doubtful; see the notes after them.", "values": {"filled_shells": {"Zn 3d": {"electrons_per_atom": 9.9, "centre_eV": -5.18, "lower_mark_eV": -6.1, "upper_mark_eV": -3.0}, "O 2p": {"electrons_per_atom": 5.4, "centre_eV": -2.82, "lower_mark_eV": -6.0, "upper_mark_eV": -0.9}}, "shares_within_0.3_eV_of_the_valence_band_top_percent": {"O 2p": 78, "Zn 3d": 20, "the rest": 2}, "shares_within_0.3_eV_of_the_conduction_band_bottom_percent": {"O 2p": 11, "Sr 4d": 6, "the rest": 83}, "shares_of_the_highest_filled_state_percent": {"O 2p": 78, "Zn 3d": 20, "the rest": 1}, "shares_of_the_lowest_empty_state_percent": {"O 2p": 7, "Sr 4d": 5, "the rest": 88}}, "structure": {"cell": {"a": 3.322, "b": 4.261, "c": 10.431}, "sites": [["Sr", "2a", 0, 0, 0], ["Zn", "4i", 0, 0, 0.3119], ["O", "2c", 0.5, 0.5, 0], ["O", "4j", 0.5, 0, 0.1986]], "relaxed_in": "r²SCAN", "starting_structure": "a calculated one from the Open Quantum Materials Database"}, "ground_state": {"method": "r²SCAN", "program": "our DFT code", "energy_above_hull_meV_per_atom": 33, "magnetic_order": "none"}, "notes_on_the_results": {"notes": ["The rest of the states lies in shells that aren't named, such as most elements' outer s, or in no orbital, as between the atoms. At the conduction-band bottom it is so large that the named shells are a poor description. Most metals' empty p shells aren't projected on, so their neighbours' counts and shares take in part of that weight."]}, "run_times": {"this_property": ["Our DFT code, r²SCAN single point with density of states, 2 runs (6 atoms, 8×8×8 k-mesh, 18×18×18 k-mesh for the density of states): 13 to 15 s each on 16 vCPUs.", "Of these, the runs added for the analysis of the shells used 3.5 vCPU-minutes.", "Of these, the runs added for the analysis of the band edges used 4.0 vCPU-minutes."]}}